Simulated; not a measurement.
{"formula": "Cr3Si", "space_group": "Pm-3n", "property": "electric field gradients and quadrupole couplings", "method": {"name": "r²SCAN", "program": "dft", "known_error": "In our tests on 74 crystals, none a known magnet or with a U, 83 quadrupole couplings lay typically 10% from the measured ones, but small ones can be far off, and in four salts with nearly degenerate d orbitals Fe's Mössbauer splittings were mostly 1.6 to 3 times too large."}, "notes": ["The gradients are for atoms at rest. Vzz is the tensor's principal value of largest size. A coupling is the size of eQVzz/h, for the isotope's tabulated quadrupole moment Q (Stone, IAEA, INDC(NDS)-0833, 2021).", "The gradients are those of the magnetic state, whose order, uneven filling of the orbitals or slight distortion can give a site a gradient or an asymmetry that the structure's symmetry forbids. Where it makes a site's atoms differ, the largest is given. An NQR line leaves out the hyperfine field of that order, which would split it.", "The remaining notes are on the crystal's structure and ground state.", "r²SCAN can give a metal moments that are too large, or that the real one lacks, and can choose the wrong order."], "caution": "Some of these results are doubtful; see the notes after them.", "structure": {"cell": {"a": 4.509}, "sites": [["Cr", "6c", 0.25, 0, 0.5], ["Si", "2a", 0, 0, 0]], "relaxed_in": "r²SCAN", "starting_structure": "a measured one from the Crystallography Open Database"}, "values": {"sites": {"Cr": {"Vzz_1e21_V_per_m2": 1.49, "asymmetry": 0.11, "Vzz_axis": "at 14° to its shortest bond (to Cr)", "isotope": "53Cr", "quadrupole_coupling_size_MHz": 5.42, "highest_NQR_line_MHz": 2.72}, "Si": {"Vzz_1e21_V_per_m2": 0.14, "asymmetry": 0.0}}}, "ground_state": {"method": "r²SCAN", "program": "dft", "energy_above_hull_meV_per_atom": 0, "magnetic_order": "antiferromagnetic"}, "notes_on_the_results": {"notes": ["By Löwdin's projections, Cr's d orbitals hold 5.29 electrons, and dxy + dx²−y² − (dxz + dyz)/2 − dz² is +0.02, with z along the axis of Vzz. These counts move charge from anions to cations, so they compare only between sites with like neighbours, and to about 0.03 electron. A positive imbalance makes Vzz more positive, but uneven p orbitals, which aren't counted, often outweigh it.", "At Si, a coarser mesh of k-points may change the gradient by up to a quarter, or by 0.04 × 10²¹ V/m² where it is small.", "The remaining notes are on the crystal's structure and ground state.", "Learned potentials relaxed some other structures of this formula and put them higher, and DFT didn't calculate them, so one may still be lower.", "In its magnetic order, a distortion strains the crystal by up to 0.4%, which is averaged out in the structure that is given."]}, "run_times": {"this_property": ["r²SCAN single point with electric field gradients, 2 runs (8 atoms, spin-polarised): 59 s (2,048 k-points) and 2.2 min (4,394 k-points) on 16 vCPUs (AMD EPYC).", "r²SCAN single point (8 atoms, 1,024 k-points, spin-polarised): 94 s on 4 vCPUs (AMD EPYC).", "Together these used 57 vCPU-minutes."]}}